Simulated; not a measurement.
{"formula": "CaRh2P2", "space_group": "I4/mmm", "property": "relaxed structure and formation energy", "method": {"name": "r²SCAN", "program": "dft", "known_error": "On compounds other than oxides and halides in our tests, it missed measured formation enthalpies by 0.06 eV per atom and volumes by 1.6% on average. Its competing phases and elements may have used any of our builds. Put on one zero, their energies agreed within 0.13 meV per atom in nine of ten, but about one magnetic run in fifty ended in another state."}, "notes": ["A learned potential took the relaxation's first steps, and DFT finished it. No distortion of lower symmetry was looked for, except any that an order of spins or orbitals brings, so the crystal may be unstable against one.", "The hull is built from a list of measured and predicted phases of these elements, in the same method. Most of those were relaxed by a learned potential and then loosely by DFT, which in a few left the potential's cell as it was.", "In our tests the cohesive energies of 22 transition metals missed by 0.4 eV per atom on average, and a compound carries its elements' errors in proportion.", "The states at the Fermi level are averaged over about 0.1 eV.", "The formation energy is relative to fcc Ca, fcc Rh and black P (measured enthalpies usually start from red P or else from white P, which lies higher).", "A real form can lie above another if it is made at high pressure or temperature. DFT can also misrank two forms, as r²SCAN puts rutile above anatase, and hcp Co above bcc."], "values": {"formation_energy_eV_per_atom": -1.067, "energy_above_hull_meV_per_atom": 32, "cohesive_energy_eV_per_atom": 5.01, "band_gap_eV": 0.0, "states_at_fermi_level_per_eV_per_atom": 0.63, "unenhanced_sommerfeld_coefficient_mJ_per_K2_per_mol_of_atoms": 1.49, "density_g_per_cm3": 6.57, "volume_Å3_per_atom": 15.56, "magnetic_order": "none", "dimensions_of_bonding": 3, "is_polar": false, "nearest_neighbours_Å": {"P–P": 2.24, "Rh–P": 2.39, "Ca–P": 3.05}, "neighbours": {"Ca": "8 P at 3.05 Å [2 more P at 3.72 Å]", "Rh": "4 P at 2.39 Å and 4 Rh at 2.83 Å [RhP₄ tetrahedron, angles 107 to 114°]", "P": "1 P at 2.24 Å, 4 Rh at 2.39 Å and 4 Ca at 3.05 Å"}, "shortest_distances_of_other_pairs_Å": {"Ca–Rh": 3.14}, "lowest_mixture_of_other_formulas": [{"formula": "Ca4Rh8P7", "space_group": "P2_1/m", "share_of_atoms": 0.877, "formation_energy_eV_per_atom": -1.111, "structure_is_by_analogy": true}, {"formula": "RhP2", "space_group": "P2_1/c", "share_of_atoms": 0.092, "formation_energy_eV_per_atom": -0.741, "structure_is_from": "the Materials Project"}, {"formula": "CaP", "space_group": "P-62m", "share_of_atoms": 0.031, "formation_energy_eV_per_atom": -1.283, "structure_is_from": "the Materials Project"}], "energy_above_that_mixture_meV_per_atom": 15}, "measured": ["The measured Sommerfeld coefficient is 10.7 mJ/K² per mole of formula units, by heat capacity, on single crystals (Berry et al., arXiv:0902.4476, 2009).", "Measured: Sommerfeld coefficient 2.14 mJ/(K² mol of atoms) (by heat capacity, on single crystals)."], "structure": {"cell": {"a": 4.009, "c": 9.684}, "sites": [["Ca", "2a", 0, 0, 0], ["Rh", "4d", 0, 0.5, 0.25], ["P", "4e", 0, 0, 0.3843]], "relaxed_in": "r²SCAN", "before_relaxation": {"source": "a calculated one from the Materials Project", "space_group": "I4/mmm", "cell": {"a": 4.016, "c": 9.667}, "sites": [["Ca", "2a", 0, 0, 0], ["Rh", "4d", 0, 0.5, 0.25], ["P", "4e", 0, 0, 0.3845]]}}, "notes_on_the_results": {"notes": ["Through its 8 P, Ca shares faces with 4 Ca, edges with 4 Ca and 8 Rh, and corners with 16 Rh. Through its 4 P, Rh shares edges with 4 Ca and 4 Rh, and corners with 8 Ca and 4 Rh (Rh–P–Rh 114°).", "The crystal lies 32 meV per atom above another structure of this formula, one built by analogy with a form of CaIr₂P₂, in space group P3_221. That structure has a formation energy of −1.100 eV per atom and 17.6 Å³ per atom, and is listed with 15 atoms in its primitive cell. On its own mesh of k-points, that structure's gap is 0.2 eV in r²SCAN (a full calculation, which looks between those k-points, may find it up to 1 eV narrower, or closed).", "The relaxed crystal is itself among the listed phases, one from the Materials Project, and the Materials Project or the COD lists a sample in its space group.", "No lower state came from starting with parallel or opposed spins."]}, "run_times": {"relaxation_and_ground_state": ["r²SCAN single point, 13 runs: from 3 s (5 atoms, 392 k-points, light settings) to 11 s (10 atoms, 216 k-points, spin-polarised, light settings) on 4 vCPUs (AMD EPYC), summing to 81 s.", "r²SCAN relaxation, 2 runs (5 atoms): 12 s (512 k-points, 5 steps) and 12 s (1,125 k-points, 4 steps) on 4 vCPUs.", "r²SCAN single point with band energies (5 atoms, 576 k-points, bands at 284 k-points): 12 s on 4 vCPUs (AMD EPYC).", "Together these used 7.8 vCPU-minutes."]}}